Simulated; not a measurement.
{"formula": "LaZn2Al6", "space_group": "P4/mmm", "property": "orbital make-up of the electronic states", "method": {"name": "r²SCAN, with Löwdin's projections of the states", "program": "our DFT code", "known_error": "In our tests on 61 crystals, our DFT code and VASP agreed within 0.05 eV on a centre and 1 point on a share nine times in ten, but another choice of orbitals often changes a share by 10 to 60% of itself, and typically moves a centre by 0.1 eV, or by 0.3 for an early metal's d and 0.7 for a metal's p."}, "notes": ["Our DFT code projects the states on free atoms' orbitals, made orthogonal by Löwdin's method, and our own script averages over energy, so counts and shares are approximate.", "A shell's centre is the mean energy of the middle 80% of its filled states, over all its element's atoms, and its marks are the means around their 10% and 90% points. Its count includes its share of the bonds, so a formally empty shell has one too.", "In our tests against measurement (in arXiv:1505.05245 and arXiv:2007.11150), r²SCAN put the d states of Zn and Cd 1.6 to 3.2 eV too high.", "Energies are from the Fermi level, and states are counted down to −12 eV, or −17 for La 5d, Zn 3d and Al 3p. A shell may have gaps between its marks, so its centre is a mean and needn't be a level. Weight in a distant band can pull a mark far out, and the centre too.", "Densities of states are of both spins, and are converged to about 5%, except beside narrow peaks and in dips. Those at the Fermi level are averaged over about 0.1 eV, so beside a steep edge they take in its tail.", "The rest of the states lies in shells that aren't named, such as most elements' outer s, or in no orbital, as between the atoms. Most metals' empty p shells aren't projected on, so their neighbours' counts and shares take in part of that weight.", "The d shell of La is wide enough to take in part of the neighbours' states, so its weight in the filled states and at the Fermi level can be too high.", "The f shell of La is empty in the free atom, so its count is mixed in from other states, and its weight in the filled states and at the Fermi level depends much on the projection."], "structure": {"cell": {"a": 4.113, "c": 9.675}, "sites": [["La", "1a", 0, 0, 0], ["Zn", "2h", 0.5, 0.5, 0.13], ["Al", "1b", 0, 0, 0.5], ["Al", "1d", 0.5, 0.5, 0.5], ["Al", "4i", 0, 0.5, 0.2951]], "relaxed_in": "r²SCAN", "starting_structure": "a calculated one from the Alexandria database"}, "values": {"filled_shells": {"La 5d": {"electrons_per_atom": 2.6, "centre_eV": -2.32, "lower_mark_eV": -6.2, "upper_mark_eV": -0.3}, "La 4f": {"electrons_per_atom": 0.2, "centre_eV": -1.54, "lower_mark_eV": -5.0, "upper_mark_eV": -0.2}, "Zn 3d": {"electrons_per_atom": 9.9, "centre_eV": -7.76, "lower_mark_eV": -8.1, "upper_mark_eV": -7.5}, "Al 3p": {"electrons_per_atom": 2.2, "centre_eV": -3.97, "lower_mark_eV": -8.4, "upper_mark_eV": -0.7}}, "states_at_the_fermi_level_per_eV_per_atom": 0.54, "mean_states_per_eV_per_atom_in_ranges_from_the_fermi_level": {"−1.5 to 0 eV": 0.4, "−0.3 to 0 eV": 0.49, "0 to 0.3 eV": 0.5, "0 to 1.5 eV": 0.41}, "shares_at_the_fermi_level_percent": {"Al 3p": 45, "La 5d": 22, "La 4f": 2, "Zn 3d": 1, "the rest": 30}, "states_at_the_fermi_level_per_eV_per_atom_of_its_element": {"La 5d": 1.08, "La 4f": 0.12, "Zn 3d": 0.017, "Al 3p": 0.36}}, "ground_state": {"method": "r²SCAN", "program": "our DFT code", "energy_above_hull_meV_per_atom": 85, "magnetic_order": "none"}, "notes_on_the_results": {"notes": ["Within 1.5 eV of the Fermi level the density of states, per eV and atom and averaged over about 0.1 eV, is highest (0.54) at the Fermi level. Within 1.5 eV of the Fermi level it is lowest (0.27) at −0.95 eV."]}, "run_times": {"this_property": ["Our DFT code, r²SCAN single point with density of states (9 atoms, 324 k-points, 1,792-point k-mesh for the density of states): 10 s on 16 vCPUs (AMD EPYC)."]}}